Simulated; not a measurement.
{"formula": "Ni2Mn3Ti(PO4)6", "space_group": "P1", "property": "Bader charges", "method": {"name": "r²SCAN+U (U = 2.4 eV on Ni, 1.7 eV on Mn and 1.4 eV on Ti), with Bader's analysis of the density", "program": "our DFT code", "known_error": "In our tests on over 100 crystals, our DFT code's and VASP's mean charges of an element differed by 0.01 e in the median, and by about 0.3 e at most, in perchlorates, where our DFT code's match a calculation with all the electrons."}, "notes": ["Sites are numbered by element in the order of the structure's list, and are given only where an element's atoms differ by 0.05 e or more.", "A Bader charge is not an oxidation state: in a salt it's usually smaller, and in an alloy it also counts how the atoms share the space.", "Our own script averages the atoms' charges, and gives any maximum of the density on a bond between two like atoms of a non-metal or metalloid to those atoms.", "The remaining notes are on the crystal's structure and ground state.", "In our tests on oxides, the gap in r²SCAN with a U missed measured ones by 0.5 eV on average, and was about as often too wide as too narrow.", "r²SCAN+U can choose the wrong magnetic order, or give one to a crystal that really has none.", "With a U, an order of the d orbitals can distort a crystal far more than it really does."], "caution": "The crystal's structure or ground state is in some doubt; see the notes after the results.", "structure": {"cell": {"a": 8.231, "b": 8.434, "c": 8.445, "alpha": 119.89, "beta": 118.56, "gamma": 90.02}, "sites": [["Ni", "1a", 0, 0, 0], ["Ni", "1a", 0.4985, 0.4974, 0.9942], ["Mn", "1a", 0.1394, 0.855, 0.71], ["Mn", "1a", 0.3644, 0.6415, 0.2855], ["Mn", "1a", 0.6426, 0.357, 0.716], ["Ti", "1a", 0.8549, 0.1386, 0.2838], ["P", "1a", 0.0424, 0.2432, 0.7841], ["P", "1a", 0.2534, 0.457, 0.4973], ["P", "1a", 0.4516, 0.9617, 0.2166], ["P", "1a", 0.5467, 0.0445, 0.7933], ["P", "1a", 0.7517, 0.5435, 0.5031], ["P", "1a", 0.955, 0.7414, 0.1953], ["O", "1a", 0.0541, 0.0815, 0.8238], ["O", "1a", 0.0948, 0.257, 0.3239], ["O", "1a", 0.1176, 0.6792, 0.1696], ["O", "1a", 0.1909, 0.6168, 0.6217], ["O", "1a", 0.2396, 0.3974, 0.9391], ["O", "1a", 0.2523, 0.9463, 0.0495], ["O", "1a", 0.3146, 0.4911, 0.3718], ["O", "1a", 0.3835, 0.0091, 0.8205], ["O", "1a", 0.417, 0.4405, 0.681], ["O", "1a", 0.4531, 0.7627, 0.1824], ["O", "1a", 0.5029, 0.1217, 0.444], ["O", "1a", 0.5222, 0.8917, 0.5842], ["O", "1a", 0.5581, 0.2467, 0.8272], ["O", "1a", 0.5902, 0.5491, 0.3127], ["O", "1a", 0.6081, 0.0072, 0.1821], ["O", "1a", 0.6832, 0.501, 0.6206], ["O", "1a", 0.7481, 0.0731, 0.9816], ["O", "1a", 0.7517, 0.5788, 0.0116], ["O", "1a", 0.8272, 0.3852, 0.3957], ["O", "1a", 0.8834, 0.316, 0.8167], ["O", "1a", 0.9113, 0.7412, 0.6838], ["O", "1a", 0.9349, 0.9057, 0.1573], ["O", "1a", 0.9778, 0.7975, 0.4047], ["O", "1a", 0.9825, 0.1638, 0.5498]], "relaxed_in": "r²SCAN+U (U = 2.4 eV on Ni, 1.7 eV on Mn and 1.4 eV on Ti)", "starting_structure": "a calculated one from the Materials Project"}, "values": {"mean_charges_e": {"Ni": 1.46, "Mn": 2.04, "Ti": 2.49, "P": 3.9, "O": -1.46}, "charges_of_unlike_sites_e": {"Mn1": 1.99, "Mn2": 1.98, "Mn3": 2.13, "O1": -1.45, "O2": -1.47, "O3": -1.48, "O4": -1.47, "O5": -1.51, "O6": -1.51, "O7": -1.48, "O8": -1.46, "O9": -1.39, "O10": -1.45, "O11": -1.43, "O12": -1.53, "O13": -1.39, "O14": -1.46, "O15": -1.43, "O16": -1.43, "O17": -1.47, "O18": -1.39, "O19": -1.45, "O20": -1.42, "O21": -1.45, "O22": -1.47, "O23": -1.51, "O24": -1.44}, "mean_basin_volumes_Å3": {"Ni": 10.3, "Mn": 7.3, "Ti": 6.7, "P": 2.8, "O": 14.7}}, "ground_state": {"method": "r²SCAN+U", "program": "our DFT code", "energy_above_hull_meV_per_atom": 42, "magnetic_order": "ferrimagnetic"}, "notes_on_the_results": {"notes": ["The remaining notes are on the crystal's structure and ground state.", "The crystal's relaxation began in space group R3 with 36 atoms in the primitive cell, and didn't keep that symmetry."]}, "run_times": {"this_property": ["Our DFT code, r²SCAN+U single point with Bader charges (36 atoms, 144 k-points, spin-polarised): 4.7 min on 16 vCPUs (AMD EPYC)."]}}